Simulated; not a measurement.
{"formula": "BaMgSe2", "space_group": "Cmcm", "property": "quasiparticle band gap", "method": {"name": "G₀W₀ from r²SCAN, without phonons or spin–orbit coupling, but for the values that name the coupling", "program": "dft", "known_error": "In our tests on 44 semiconductors without heavy atoms, none an oxide, G₀W₀ from r²SCAN missed the measured band gap by 0.15 eV on average, and was more often too wide."}, "notes": ["For the gap with spin–orbit coupling, each band edge is moved as the coupling moves it in r²SCAN.", "Excitons absorb light below this gap: by some tens of meV in a covalent semiconductor, by up to several tenths of an eV in an oxide, and by 1 to 4 eV where molecular ions or separate groups, such as NO₂⁻ or VO₄³⁻, hold them.", "The DFT code gives the quasiparticle levels, and our own scripts extrapolate them in plane waves and k-points and interpolate them onto a denser mesh of k-points.", "Coordinates of k are in the reciprocal axes of the conventional cell."], "values": {"band_gap_eV": 3.63, "gap_type": "indirect", "valence_top_at": "Γ", "conduction_bottom_at": "zone-boundary point k = (0, 1, 0)", "least_direct_gap_eV": 3.82, "least_direct_gap_at": "zone-boundary point k = (0, 1, 0)", "numerical_error_eV": 0.06, "quasiparticle_weight_at_valence_top": 0.78, "quasiparticle_weight_at_conduction_bottom": 0.82, "gap_between_the_same_states_in_r²SCAN_eV": 2.36, "gap_between_the_same_states_with_bare_exchange_eV": 8.5, "band_gap_with_spin_orbit_eV": 3.58, "least_direct_gap_with_spin_orbit_eV": 3.8}, "structure": {"cell": {"a": 4.306, "b": 14.663, "c": 7.44}, "sites": [["Ba", "4c", 0, 0.3818, 0.25], ["Mg", "4c", 0, 0.1177, 0.25], ["Se", "4a", 0, 0, 0], ["Se", "4c", 0, 0.7117, 0.25]], "relaxed_in": "r²SCAN+rVV10", "starting_structure": "a calculated one, made by putting other elements into a structure from the Materials Project or the Crystallography Open Database and relaxing it with the learned potential PET-OMat"}, "ground_state": {"method": "r²SCAN+rVV10", "program": "dft", "energy_above_hull_meV_per_atom": 28, "band_gap_eV": 2.32, "magnetic_order": "none"}, "notes_on_the_results": {"notes": ["G₀W₀ starts from r²SCAN without rVV10, whose gap on this structure is 2.36 eV.", "On 36 k-points, with the screening and the empty bands cut off at 100 eV, G₀W₀'s gap is an unconverged 3.30 eV. Extrapolating the mesh, from 12 and 36 points, changes that by +0.02 eV. Extrapolating the basis, by runs with harder PAW files and cutoffs of up to 260 eV on a coarser mesh, and by a remainder that is fitted to higher cutoffs in small cells, changes it by +0.31 eV. The numerical error is about ±0.06 eV, mostly from the basis."]}, "run_times": {"this_property": ["G₀W₀@r²SCAN quasiparticle energies with their ground state, 4 runs (8 atoms): from 13 s (4 k-points, 585 bands, 100 eV screening cutoff) to 83 s (4 k-points, 1,182 bands, 165 eV screening cutoff) on 4 vCPUs (Intel Xeon), summing to 2.4 min.", "G₀W₀@r²SCAN quasiparticle energies with their ground state, 2 runs (8 atoms): 30 s (36 k-points, 585 bands, 100 eV screening cutoff) and 47 s (4 k-points, 2,288 bands, 260 eV screening cutoff) on 16 vCPUs.", "r²SCAN+rVV10 single point with band energies (8 atoms, 48 k-points, bands at 10 k-points): 10 s on 4 vCPUs (Intel Xeon).", "r²SCAN single point, 2 runs (8 atoms): 9 s (48 k-points) and 11 s (160 k-points) on 4 vCPUs (AMD EPYC).", "r²SCAN single point with band energies, 2 runs (8 atoms, 48 k-points): 9 s (bands at 8 k-points) and 20 s (bands at 71 k-points) on 4 vCPUs (AMD EPYC).", "r²SCAN+SOC single point with band energies (8 atoms, 48 k-points, with a search for the band edges over many further k-points): 12 s on 16 vCPUs (Intel Xeon).", "Together these used 37 vCPU-minutes."]}}